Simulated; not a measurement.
{"step": "Al(CH3CH(CH3)O)(CH3)2* → Al(CH3CH(CH3)O)(CH3)* + CH3*", "face": "γ-TiAl(110)", "about": "Part of a network of reactions for the thermal atomic layer deposition of TiAl on itself. The slab was cut from the crystal at rev-vdW-DF2's lattice (a = 2.808, c = 4.064 Å), and is 8.4 Å thick, with its lowest 57% of atoms held and Al outermost. Its indices are those of the usual four-atom cell, whose a is √2 times that one. In rev-vdW-DF2 it had the lowest surface energy, by only 1 to 3%, of 8 endings of 5 low-index faces that aren't polar, each in its smallest cell, at chemical potentials midway between those of the film's equilibria with its two neighbouring solids. In rev-vdW-DF2's tests of this slab with Cl, CO and an adatom, a finer k-mesh than the energies' moved an energy of adsorption by up to 0.02 eV (1.3%), a wider cell (where the site was the same) by 0.02 eV (1.4%), and more held layers by 0.09 eV (6.0%), where the percentages are of those energies' mean size. The film is taken to be this form of the crystal, though it may grow in another, or be amorphous. The clean slab has no moment in rev-vdW-DF2, but r²SCAN+rVV10 has a magnetic state that is 5 meV an atom lower, which isn't used.", "method": "Plane-wave PAW DFT in our DFT code. rev-vdW-DF2 made the structures and vibrations, from starts that learned potentials proposed, and r²SCAN+rVV10, optB88-vdW and RPBE are single points on those structures. optB88-vdW is close kin to rev-vdW-DF2, so their agreement shows little, and RPBE has no dispersion, so it binds large fragments too weakly. A star marks what is adsorbed. Each fragment is alone in its cell on a clean face, where a film that grows is crowded and rough. Energies are electronic, with no zero-point energy unless they say so. The slab is Al48Ti36, with its lowest 48 atoms held, in a cell of 1.37 nm² by 27.5 Å, with a dipole correction. Its k-mesh is 2×2 shifted for structures and 3×3 for energies, which are extrapolated from a Gaussian smearing of 0.2 eV. Each energy had a search for lower electronic states. rev-vdW-DF2's also tested for a magnet, and the other methods have spin only where it found one. Wavenumbers are with the slab held still, so by the reduced mass the stretch of a bond to one of its atoms is too low, by up to about half where that atom is much the lighter. Reactants and products are each at their lowest found, and apart, from runs that aren't among those timed here. Free molecules and solids were relaxed in rev-vdW-DF2 too, in cells and meshes of their own, and each method has one cutoff for them and the slab. Atoms count as bonded within 1.22 times the sum of their covalent radii plus 0.1 Å, and hollows of different stacking aren't told apart.", "search": "The learned potential PET-MAD began 18 scans and 40 guesses with the bonds half made, and refined the lowest, which it also tried at 24 other places. Another learned potential climbed from 32 copies of the lowest tops. DFT tried 3 of the lowest paths, and a lower one may exist. Moves between sites and conformers are taken to be faster than the step. One calculator jumped between all these structures, which is the likely cause of any warning on its trajectory's energy.", "known_errors": ["Against 15 barriers of small molecules on Ru, Rh, Ir and NiAl, derived from measurements (three are those of functionals that match molecular beams, one of them RPBE), the mean absolute error was 0.41 eV (46% of the mean size) in rev-vdW-DF2, 0.50 (55%) in r²SCAN+rVV10, 0.35 (39%) in optB88-vdW and 0.16 (18%) in RPBE. On average rev-vdW-DF2 put the 7 from the gas 0.56 eV (77%) too low, the 5 splittings on the surface 0.29 eV (31%) too low and the 3 recombinations 0.28 eV (22%) too high. In rev-vdW-DF2, 29 differences between them of over 0.2 eV (0.87 on average) were 58% off, and 86% had the right sign. So rev-vdW-DF2 missed our pass mark (0.2 eV and 25%, with differences under 50% off and 85% right in sign). RPBE met it. Trends between faces are barely tested. No measured case had a halogen, a precursor or a large ligand, or was on Mo or a silicide.", "In all 26 whole reactions that were checked against tabulated enthalpies (of metal halides, carbonyls and RuO₄), all four methods put the way from the gaseous precursor to the film too far uphill, by a mean 1.6 to 1.9 eV a molecule (47% to 57% of the mean size). Their spread doesn't show this error, and how it's shared among the steps is unknown.", "A random 162 steps were searched again on PET-MAD alone, about three times as hard and from another seed. In rev-vdW-DF2 its top was over 0.1 eV lower (about 14% of a typical barrier) in 24, and that much higher in 11. Only 10 of the lower ones were converged saddles that lead to the products, and those were at most 0.5 eV lower.", "As a test of the program alone, VASP made r²SCAN+rVV10 single points on the same structures for 1099 steps of smaller fragments without spin. Its barriers differed from our DFT code's by a mean 0.004 eV (0.6% of their mean size), and by at most 0.03."], "outcome": "The top is a saddle that was converged on DFT's forces, with a negative curvature along its mode. DFT relaxations from its two sides gave the structures before and after it. Those could stop at 0.05 eV/Å, so either may be a shelf and no true minimum.", "top_above_the_reactants_eV": {"rev-vdW-DF2": 0.01, "r²SCAN+rVV10": 0.03, "optB88-vdW": 0.0, "RPBE": -0.01, "range": "0.04 eV, of values near zero (0.03 eV without RPBE)"}, "top_above_the_free_molecule_eV": {"rev-vdW-DF2": -1.89, "r²SCAN+rVV10": -2.13, "optB88-vdW": -1.95, "RPBE": -0.75, "range": "1.38 eV, 82% of their mean size (0.24 eV without RPBE)", "signs": "agree"}, "reaction_energy_eV": {"rev-vdW-DF2": 0.04, "r²SCAN+rVV10": 0.13, "optB88-vdW": 0.03, "RPBE": -0.16, "range": "0.29 eV, of values near zero (0.10 eV without RPBE)", "signs": "differ, but only by RPBE's"}, "rates": {"about": "By transition-state theory, at kT/h over the highest in free energy of the top and the two sides, with no tunnelling, diffusion or count of equivalent paths. Where two fragments meet, a constant is per site, and is to be multiplied by both coverages. The adsorbate's atoms vibrate harmonically on a rigid slab, with imaginary modes and those under 50 cm⁻¹ raised to that, which understates the entropy of what is loosely bound.", "°C": [200, 300, 400], "forward": {"rev-vdW-DF2_zero_point_change_to_the_top_eV": -0.01, "rev-vdW-DF2_prefactor_over_the_top_at_300_°C_per_s": "3.6e+12", "log10_rate_constant_per_s": {"rev-vdW-DF2": [12.5, 12.5, 12.6], "r²SCAN+rVV10": [12.3, 12.4, 12.4], "optB88-vdW": [12.6, 12.6, 12.6], "RPBE": [12.7, 12.7, 12.7], "range": [0.4, 0.3, 0.3], "range_without_RPBE": [0.3, 0.2, 0.2]}}, "backward": {"rev-vdW-DF2_zero_point_change_to_the_top_eV": 0.01, "rev-vdW-DF2_prefactor_over_the_top_at_300_°C_per_s": "1.5e+11", "log10_rate_constant_per_s": {"rev-vdW-DF2": [11.5, 11.4, 11.3], "r²SCAN+rVV10": [12.2, 12.0, 11.8], "optB88-vdW": [11.4, 11.4, 11.3], "RPBE": [9.5, 9.7, 9.9], "range": [2.7, 2.3, 1.9], "range_without_RPBE": [0.8, 0.6, 0.5]}}, "from_the_gas": {"about": "Of an ideal gas that is trapped at every collision, and then either leaves or takes this step, on 15 sites a nm².", "collisions_per_site_and_s_at_10_Pa": [7500.0, 6800.0, 6300.0], "log10_chance_per_collision": {"rev-vdW-DF2": [0.0, 0.0, 0.0], "r²SCAN+rVV10": [0.0, 0.0, 0.0], "optB88-vdW": [0.0, 0.0, 0.0], "RPBE": [-0.2, -0.9, -1.7], "range": [0.2, 0.9, 1.7], "range_without_RPBE": [0.0, 0.0, 0.0]}}}, "in_rev-vdW-DF2": {"apart": {"Al(CH3CH(CH3)O)(CH3)2*": "Al to 4 Al and 1 Ti; C to 1 Al; O to 1 Al", "Al(CH3CH(CH3)O)(CH3)*": "Al to 4 Al and 1 Ti; O to 1 Al", "CH3*": "C to 1 Al"}, "along_the_path": {"before": {"eV_against_the_top_on_the_structures_mesh": -0.01, "parting_Al1–C2_Å": 2.28, "bonded": "Al to 4 Al and 1 Ti; C to 1 Al; O to 1 Al"}, "top": {"eV_against_the_top_on_the_structures_mesh": 0.0, "parting_Al1–C2_Å": 2.52, "bonded": "Al to 4 Al and 1 Ti; C to 1 Al; O to 1 Al"}, "after": {"eV_against_the_top_on_the_structures_mesh": -0.01, "parting_Al1–C2_Å": 3.02, "bonded": "Al to 4 Al and 1 Ti; C to 1 Al; O to 1 Al"}}, "at_the_top": {"bonds_to_the_slab_Å": {"Al1–Al(s)": [2.71, 2.81, 2.99, 3.04], "Al1–Ti(s)": [2.76], "C2–Al(s)": [2.09], "O20–Al(s)": [1.89]}, "own_bonds_Å": {"Al1–C2": 2.52, "Al1–C6": 1.98, "C10–C14": 1.52, "C14–C16": 1.52, "Al1–O20": 1.88, "C14–O20": 1.46}, "bader_charge_e": -1.13, "bader_charges_e": {"Al1": 1.36, "C2": -0.79, "C6": -0.69, "C10": 0.02, "C14": 0.46, "C16": 0.02, "O20": -1.46}, "work_function_eV": {"clean": 4.29, "with_it": 3.92}, "d_band_centre_of_the_bonded_atoms_when_clean_eV": 1.13, "largest_move_of_a_slab_atom_Å": 0.29, "wavenumbers_cm-1": "31i 36 61 75 97 107 119 137 146 163 180 204 218 239 268 308 373 399 408 426 542 565 603 627 645 652 812 903 907 916 1090 1123 1158 1173 1179 1316 1329 1351 1365 1381 1389 1396 1407 1427 1427 1440 1451 2900 2915 2927 2929 2937 2950 2983 2990 2998 3005 3009 3012 3016", "structure_Å": "Al1 0.00 0.00 1.50; C2 -1.93 -1.38 2.37; H3 -2.41 -0.55 2.91; H4 -2.60 -2.25 2.46; H5 -1.02 -1.68 2.92; C6 -0.24 1.25 3.02; H7 0.56 2.01 3.02; H8 -1.20 1.80 2.95; H9 -0.22 0.75 4.00; C10 3.20 -0.32 3.45; H11 2.85 0.72 3.35; H12 3.65 -0.44 4.45; H13 3.99 -0.50 2.70; C14 2.06 -1.30 3.26; H15 1.26 -1.09 4.00; C16 2.49 -2.75 3.41; H17 3.30 -2.99 2.69; H18 2.88 -2.93 4.42; H19 1.65 -3.44 3.23; O20 1.44 -1.11 1.95; Ti(s) 0.03 0.13 -1.26; Al(s) -2.05 -1.28 0.29; Al(s) 2.12 -1.30 0.19; Al(s) -2.03 1.55 -0.05; Al(s) 2.10 1.55 -0.06"}}, "notes": ["No barrier was sought between the gas and its adsorbed state.", "In rev-vdW-DF2, r²SCAN+rVV10, optB88-vdW the top lies below the reactants or the products, so the barrier is only the rise to the higher of those."], "run_times": ["a search for a fragment's poses with the learned potential PET-MAD (104 atoms): 1,027 s on 16 vCPUs (Intel Xeon).", "a search for a step's saddles with the learned potential PET-MAD (104 atoms): 1,372 s on 16 vCPUs (Intel Xeon).", "rev-vdW-DF2 search for a saddle and its ends in our DFT code, with the learned potential PET-MAD choosing the steps, 2 runs (104 atoms): 279 to 463 s each on 16 vCPUs (AMD EPYC).", "rev-vdW-DF2 relaxation of a slab in our DFT code (84 atoms): 24 s on 16 vCPUs (AMD EPYC).", "rev-vdW-DF2 single point on a slab in our DFT code, with a search for lower electronic states, 3 runs (84 to 104 atoms): 22 to 713 s each on 16 vCPUs (AMD EPYC).", "r²SCAN+rVV10 single point on a slab in our DFT code, with a search for lower electronic states, 2 runs (84 to 104 atoms): 122 to 360 s each on 16 vCPUs (AMD EPYC, Intel Xeon).", "optB88-vdW single point on a slab in our DFT code, with a search for lower electronic states, 2 runs (84 to 104 atoms): 37 to 67 s each on 16 vCPUs (AMD EPYC).", "RPBE single point on a slab in our DFT code, with a search for lower electronic states, 2 runs (84 to 104 atoms): 27 to 36 s each on 16 vCPUs (AMD EPYC).", "searches for saddles and their ends with a learned potential, and not DFT (104 atoms): 11 s on one shared H100.", "rev-vdW-DF2 force constants of an adsorbate by finite differences in our DFT code, 4 runs (104 atoms): 442 to 501 s each on 16 vCPUs (AMD EPYC)."]}